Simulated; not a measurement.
{"formula": "TaCrPt6", "space_group": "P4/mmm", "property": "magnetic ground state among collinear orders", "method": {"name": "r²SCAN", "program": "dft", "known_error": "On metals of V to Ni other than oxides and halides in our tests, it told rightly whether a magnet has a net moment or is an antiferromagnet in 82 of 96, made strong magnets' net moments 14% too large on average, and gave moments to 13 of 22 that have no magnetic order. Its competing phases and elements may have used any of our builds. Put on one zero, their energies agreed within 0.13 meV per atom in nine of ten, but about one magnetic run in fifty ended in another state."}, "notes": ["The moments are spins alone, and a site's is that within a sphere whose radius is about 0.4 of its atom's shortest bond.", "A label such as Pt2 counts that element's sites, in the structure's order.", "The values with spin–orbit coupling rest on a further run, with no atom moved and the spins started along c. All the others leave it out.", "The polarisation is averaged over about 0.1 eV.", "Moments that are too large can reverse the polarisation's sign, as they do in iron.", "In our tests r²SCAN made most magnetic metals' net moments too large, a few by over half. A weak moment can be several times too large, and even a large one may not be real."], "caution": "Some of these results are doubtful; see the notes after them.", "values": {"magnetic_order": "ferromagnetic", "kind_of_order_is_decided_in_this_method": true, "net_moment_μB_per_formula_unit": 3.69, "magnetisation_T": 0.35, "site_moments_μB": {"Ta": 0.07, "Cr": 3.46, "Pt2": -0.04}, "spin_polarisation_at_fermi_level_percent": 47, "with_spin_orbit": {"sizes_of_spin_moments_μB": {"Cr": 3.44}, "net_spin_moment_μB_per_formula_unit": 3.63}, "without_it_on_the_same_k_points": {"sizes_of_spin_moments_μB": {"Cr": 3.45}, "net_spin_moment_μB_per_formula_unit": 3.62}, "list_of_orders": [{"order": "parallel spins", "energy_meV_per_magnetic_atom": 0}, {"order": "spins opposed in none of the Cr–Cr pairs at 3.95 Å and all at 7.86 Å", "energy_meV_per_magnetic_atom": 5.0}, {"order": "spins opposed in all of the Cr–Cr pairs at 3.95 Å and none at 7.86 Å", "energy_meV_per_magnetic_atom": 39}, {"order": "spins opposed in all of the Cr–Cr pairs at 3.95 Å and all at 7.86 Å", "energy_meV_per_magnetic_atom": 39}]}, "structure": {"cell": {"a": 3.947, "c": 7.859}, "sites": [["Ta", "1a", 0, 0, 0], ["Cr", "1b", 0, 0, 0.5], ["Pt", "1c", 0.5, 0.5, 0], ["Pt", "1d", 0.5, 0.5, 0.5], ["Pt", "4i", 0, 0.5, 0.2459]], "relaxed_in": "r²SCAN", "starting_structure": "a calculated one from the Alexandria database"}, "ground_state": {"method": "r²SCAN", "program": "dft", "energy_above_hull_meV_per_atom": 0}, "notes_on_the_results": {"notes": ["By their coarse meshes of k-points, the list's energies can be several meV off.", "This is the lowest state found from seven collinear starts. The list's distances and energies, per Cr, are from rougher runs with fewer k-points, on the structure relaxed from parallel spins. With the full k-points, and relaxed only where that promised a gain, the best other state lies 6.0 meV per Cr higher. The list leaves out further states, from +40 up."]}}